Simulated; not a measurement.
{"series": "A molecule breaks one of a surface atom's bonds (the etchant: HBr; the proton's relay: none; the surface: α-cristobalite SiO₂(101) with 4.9 single silanols per nm²; the site: 1; the atom's end groups at first: F; the kind of bond: one to the solid; the earlier steps' gas: HF)", "what_changes": "the number of earlier steps on that atom", "about": "These values are gathered from the members' own records, and the series may have further members that aren't given here. A pair of members is compared in the methods that have both. The methods disagree on it if two put it in opposite orders, each by more than any stated margin, and it's otherwise too close to tell if one is within that margin. Signs are counted likewise. A percentage is null where the mean size is within the margin. Agreement between methods doesn't show that they're right.", "quantities": [{"quantity": "the barrier from the lowest earlier minimum on the surface to the saddle, in eV", "methods_and_checks": ["Plane-wave PAW DFT on slabs in VASP 6.6.1, with no zero-point terms. A learned potential proposed the structures, r²SCAN+rVV10 converged them, and any other method is a single point on those. Where 17 saddles from the same search were set against experiments, mostly for small molecules on silicon and metals, r²SCAN+rVV10's energy from the gas was off by 0.38 eV on average (70% of their mean size), and too low in 16. Against seven measured activation energies of eliminations from silanes, halodisilanes and germanes in the gas, r²SCAN+rVV10 with zero-point terms was off by 0.18 eV on average (8%), and missed our mark on the changes between like reactions (0.28 eV off, or about 100% of their mean size). On those molecules ωB97M-V (7%) and CCSD(T) (5%) met our marks. The highest step of one atom's removal didn't predict the measured activation energies of eight whole etches of Si and SiO₂, and missed our mark. Three of those, all by halogens or their atoms, had a stage for which no path to a stable product was found, and the other five were off by 0.8 eV on average (about 80%). These checks, and any counts of repeated searches, are from calculations in our DFT code, another code. The quickest 26 of 28 steps that were searched afresh in both codes had the same sort of outcome, though in one a search found only a part of the path. Their r²SCAN+rVV10 barriers and other energies differed by a mean 0.018 eV (under 2%), and by at most 0.05 eV but for two reaction energies (0.13 and 0.28 eV), whose searches probably found different products. The other 2 weren't compared. RPBE has no dispersion term, so can put a state that dispersion binds, as it does a large adsorbed molecule, far too high. The methods' agreement is therefore also counted without it. A value “on a cluster” is a hybrid's on the slab, corrected to the named method on a cluster that is cut from it, and so isn't independent of that hybrid's."], "agreement": {"margin": 0.03, "all methods but RPBE and CCSD(T) on a cluster and ωB97M-V on a cluster": {"on_each_pair's_order": {"agree": 3, "disagree": 0}}, "all methods": {"on_each_pair's_order": {"agree": 3, "disagree": 0}}, "HSE06-D3(BJ) against r²SCAN+rVV10": {"on_each_pair's_order": {"agree": 3, "disagree": 0}, "mean_difference": 0.0, "mean_absolute_difference_as_percent_of_the_mean_size": 0.5}, "rev-vdW-DF2 against r²SCAN+rVV10": {"on_each_pair's_order": {"agree": 3, "disagree": 0}, "mean_difference": -0.05, "mean_absolute_difference_as_percent_of_the_mean_size": 3.4}, "RPBE against r²SCAN+rVV10": {"on_each_pair's_order": {"agree": 3, "disagree": 0}, "mean_difference": -0.0167, "mean_absolute_difference_as_percent_of_the_mean_size": 3.4}}}, {"quantity": "the largest rise on the whole way from the reactants to the products, any desorption included, in eV", "methods_and_checks": ["Plane-wave PAW DFT on slabs in VASP 6.6.1, with no zero-point terms. A learned potential proposed the structures, r²SCAN+rVV10 converged them, and any other method is a single point on those. Where 17 saddles from the same search were set against experiments, mostly for small molecules on silicon and metals, r²SCAN+rVV10's energy from the gas was off by 0.38 eV on average (70% of their mean size), and too low in 16. Against seven measured activation energies of eliminations from silanes, halodisilanes and germanes in the gas, r²SCAN+rVV10 with zero-point terms was off by 0.18 eV on average (8%), and missed our mark on the changes between like reactions (0.28 eV off, or about 100% of their mean size). On those molecules ωB97M-V (7%) and CCSD(T) (5%) met our marks. The highest step of one atom's removal didn't predict the measured activation energies of eight whole etches of Si and SiO₂, and missed our mark. Three of those, all by halogens or their atoms, had a stage for which no path to a stable product was found, and the other five were off by 0.8 eV on average (about 80%). These checks, and any counts of repeated searches, are from calculations in our DFT code, another code. The quickest 26 of 28 steps that were searched afresh in both codes had the same sort of outcome, though in one a search found only a part of the path. Their r²SCAN+rVV10 barriers and other energies differed by a mean 0.018 eV (under 2%), and by at most 0.05 eV but for two reaction energies (0.13 and 0.28 eV), whose searches probably found different products. The other 2 weren't compared. RPBE has no dispersion term, so can put a state that dispersion binds, as it does a large adsorbed molecule, far too high. The methods' agreement is therefore also counted without it. A value “on a cluster” is a hybrid's on the slab, corrected to the named method on a cluster that is cut from it, and so isn't independent of that hybrid's."], "agreement": {"margin": 0.03, "all methods but RPBE and CCSD(T) on a cluster and ωB97M-V on a cluster": {"on_each_pair's_order": {"agree": 3, "disagree": 0}}, "all methods": {"on_each_pair's_order": {"agree": 3, "disagree": 0}}, "HSE06-D3(BJ) against r²SCAN+rVV10": {"on_each_pair's_order": {"agree": 3, "disagree": 0}, "mean_difference": 0.0, "mean_absolute_difference_as_percent_of_the_mean_size": 0.5}, "rev-vdW-DF2 against r²SCAN+rVV10": {"on_each_pair's_order": {"agree": 3, "disagree": 0}, "mean_difference": -0.05, "mean_absolute_difference_as_percent_of_the_mean_size": 3.4}, "RPBE against r²SCAN+rVV10": {"on_each_pair's_order": {"agree": 3, "disagree": 0}, "mean_difference": 0.0533, "mean_absolute_difference_as_percent_of_the_mean_size": 3.6}}}, {"quantity": "the saddle's energy from the gas, in eV", "methods_and_checks": ["Plane-wave PAW DFT on slabs in VASP 6.6.1, with no zero-point terms. A learned potential proposed the structures, r²SCAN+rVV10 converged them, and any other method is a single point on those. Where 17 saddles from the same search were set against experiments, mostly for small molecules on silicon and metals, r²SCAN+rVV10's energy from the gas was off by 0.38 eV on average (70% of their mean size), and too low in 16. Against seven measured activation energies of eliminations from silanes, halodisilanes and germanes in the gas, r²SCAN+rVV10 with zero-point terms was off by 0.18 eV on average (8%), and missed our mark on the changes between like reactions (0.28 eV off, or about 100% of their mean size). On those molecules ωB97M-V (7%) and CCSD(T) (5%) met our marks. The highest step of one atom's removal didn't predict the measured activation energies of eight whole etches of Si and SiO₂, and missed our mark. Three of those, all by halogens or their atoms, had a stage for which no path to a stable product was found, and the other five were off by 0.8 eV on average (about 80%). These checks, and any counts of repeated searches, are from calculations in our DFT code, another code. The quickest 26 of 28 steps that were searched afresh in both codes had the same sort of outcome, though in one a search found only a part of the path. Their r²SCAN+rVV10 barriers and other energies differed by a mean 0.018 eV (under 2%), and by at most 0.05 eV but for two reaction energies (0.13 and 0.28 eV), whose searches probably found different products. The other 2 weren't compared. RPBE has no dispersion term, so can put a state that dispersion binds, as it does a large adsorbed molecule, far too high. The methods' agreement is therefore also counted without it. A value “on a cluster” is a hybrid's on the slab, corrected to the named method on a cluster that is cut from it, and so isn't independent of that hybrid's."], "agreement": {"margin": 0.03, "all methods but CCSD(T) on a cluster and RPBE and ωB97M-V on a cluster": {"on_each_pair's_order": {"agree": 3, "disagree": 0}}, "all methods": {"on_each_pair's_order": {"agree": 2, "disagree": 0, "too_close_to_tell": 1}}, "HSE06-D3(BJ) against r²SCAN+rVV10": {"on_each_pair's_order": {"agree": 3, "disagree": 0}, "mean_difference": 0.0, "mean_absolute_difference_as_percent_of_the_mean_size": 2.0}, "rev-vdW-DF2 against r²SCAN+rVV10": {"on_each_pair's_order": {"agree": 3, "disagree": 0}, "mean_difference": -0.0267, "mean_absolute_difference_as_percent_of_the_mean_size": 3.3}, "CCSD(T) on a cluster against r²SCAN+rVV10": {"on_each_pair's_order": {"agree": 3, "disagree": 0}, "mean_difference": 0.23, "mean_absolute_difference_as_percent_of_the_mean_size": 22.6}, "RPBE against r²SCAN+rVV10": {"on_each_pair's_order": {"agree": 2, "disagree": 0, "too_close_to_tell": 1}, "mean_difference": 0.433, "mean_absolute_difference_as_percent_of_the_mean_size": 42.6}, "ωB97M-V on a cluster against r²SCAN+rVV10": {"on_each_pair's_order": {"agree": 3, "disagree": 0}, "mean_difference": 0.0967, "mean_absolute_difference_as_percent_of_the_mean_size": 9.5}}}, {"quantity": "the adsorption energy, in eV"}, {"quantity": "the reaction energy, in eV", "methods_and_checks": ["Plane-wave PAW DFT on slabs in VASP 6.6.1, with no zero-point terms. A learned potential proposed the structures, r²SCAN+rVV10 converged them, and any other method is a single point on those. Where 17 saddles from the same search were set against experiments, mostly for small molecules on silicon and metals, r²SCAN+rVV10's energy from the gas was off by 0.38 eV on average (70% of their mean size), and too low in 16. Against seven measured activation energies of eliminations from silanes, halodisilanes and germanes in the gas, r²SCAN+rVV10 with zero-point terms was off by 0.18 eV on average (8%), and missed our mark on the changes between like reactions (0.28 eV off, or about 100% of their mean size). On those molecules ωB97M-V (7%) and CCSD(T) (5%) met our marks. The highest step of one atom's removal didn't predict the measured activation energies of eight whole etches of Si and SiO₂, and missed our mark. Three of those, all by halogens or their atoms, had a stage for which no path to a stable product was found, and the other five were off by 0.8 eV on average (about 80%). These checks, and any counts of repeated searches, are from calculations in our DFT code, another code. The quickest 26 of 28 steps that were searched afresh in both codes had the same sort of outcome, though in one a search found only a part of the path. Their r²SCAN+rVV10 barriers and other energies differed by a mean 0.018 eV (under 2%), and by at most 0.05 eV but for two reaction energies (0.13 and 0.28 eV), whose searches probably found different products. The other 2 weren't compared. RPBE has no dispersion term, so can put a state that dispersion binds, as it does a large adsorbed molecule, far too high. The methods' agreement is therefore also counted without it. A value “on a cluster” is a hybrid's on the slab, corrected to the named method on a cluster that is cut from it, and so isn't independent of that hybrid's."], "agreement": {"margin": 0.03, "all methods but RPBE and CCSD(T) on a cluster and ωB97M-V on a cluster": {"on_each_pair's_order": {"agree": 3, "disagree": 0}}, "all methods": {"on_each_pair's_order": {"agree": 1, "disagree": 2}}, "HSE06-D3(BJ) against r²SCAN+rVV10": {"on_each_pair's_order": {"agree": 3, "disagree": 0}, "mean_difference": -0.03, "mean_absolute_difference_as_percent_of_the_mean_size": 12.9}, "rev-vdW-DF2 against r²SCAN+rVV10": {"on_each_pair's_order": {"agree": 3, "disagree": 0}, "mean_difference": -0.0333, "mean_absolute_difference_as_percent_of_the_mean_size": 17.1}, "RPBE against r²SCAN+rVV10": {"on_each_pair's_order": {"agree": 1, "disagree": 2}, "mean_difference": 0.117, "mean_absolute_difference_as_percent_of_the_mean_size": 172.9}}}]}